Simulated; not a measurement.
{"formula": "La2Pt4Ga3Sn", "space_group": "P-4m2", "property": "relaxed structure and formation energy", "method": {"name": "r²SCAN", "program": "our DFT code", "known_error": "On alloys and other crystals with few anions or none in our tests, it missed measured formation enthalpies by 0.05 eV per atom and volumes by 1.5% on average. Its competing phases and elements may have used any of our builds. Put on one zero, their energies agreed within 0.13 meV per atom in nine of ten, but about one magnetic run in fifty ended in another state."}, "notes": ["A learned potential took the relaxation's first steps, and DFT finished it. No distortion of lower symmetry was looked for, except any that an order of spins or orbitals brings, so the crystal may be unstable against one.", "The values with spin–orbit coupling rest on a further run, with no atom moved. All the others leave it out. In our tests on six compounds, our DFT code and VASP differed by 0.01 eV per atom on average in the coupling's effect on the formation energy.", "The hull is built from a list of measured and predicted phases of these elements, in the same method. Most of those were relaxed by a learned potential and then loosely by DFT, which in a few left the potential's cell as it was.", "In our tests the cohesive energies of 22 transition metals missed by 0.4 eV per atom on average, and a compound carries its elements' errors in proportion.", "The states at the Fermi level are averaged over about 0.1 eV.", "A label such as Pt1 counts that element's sites, in the structure's order.", "The formation energy is relative to double hcp La, fcc Pt, α-Ga and grey Sn.", "Our list of phases has no other structure of this formula, so none was compared.", "r²SCAN puts grey tin, the reference for Sn, about 0.1 eV per atom too far below white tin, the metal (against the real difference in Mehl et al., arXiv:2010.07168). So a metal's formation energy can be about 0.1 eV too high for each Sn atom, as our fit to measured intermetallics also finds, with a wide scatter. That changes its energy above the hull only where elemental Sn is a competing phase."], "values": {"formation_energy_eV_per_atom": -1.048, "energy_above_hull_meV_per_atom": 5, "cohesive_energy_eV_per_atom": 5.28, "band_gap_eV": 0.0, "states_at_fermi_level_per_eV_per_atom": 0.49, "unenhanced_sommerfeld_coefficient_mJ_per_K2_per_mol_of_atoms": 1.16, "density_g_per_cm3": 11.33, "volume_Å3_per_atom": 20.31, "magnetic_order": "none", "formation_energy_with_spin_orbit_eV_per_atom": -1.027, "band_gap_with_spin_orbit_eV": 0.0, "states_at_fermi_level_with_spin_orbit_per_eV_per_atom": 0.53, "dimensions_of_bonding": 3, "is_polar": false, "nearest_neighbours_Å": {"Pt–Ga": 2.48, "Pt–Sn": 2.64, "La–Pt": 3.36}, "neighbours": {"La": "8 Pt at 3.36 Å, 6 Ga (4 at 3.39 and 2 at 3.45 Å) and 2 Sn at 3.45 Å", "Pt1 and Pt2": "4 Ga at 2.54 Å, 4 Pt at 3.14 Å and 4 La at 3.36 Å", "Pt3": "3 Ga (1 at 2.48 and 2 at 2.64 Å), 2 Sn at 2.64 Å and 4 La at 3.36 Å", "Ga1": "4 Pt at 2.64 Å, 4 Sn at 3.14 Å and 4 La at 3.45 Å [distorted cuboctahedron]", "Ga2": "5 Pt (1 at 2.48 and 4 at 2.54 Å) and 4 La at 3.39 Å", "Sn": "4 Pt at 2.64 Å, 4 Ga at 3.14 Å and 4 La at 3.45 Å [distorted cuboctahedron]"}, "lowest_mixture_of_other_formulas": [{"formula": "LaPt2Ga2", "space_group": "P4/nmm", "share_of_atoms": 0.75, "formation_energy_eV_per_atom": -1.074, "structure_is_by_analogy": true}, {"formula": "LaPt2Sn2", "space_group": "P2_1/c", "share_of_atoms": 0.25, "formation_energy_eV_per_atom": -0.991, "structure_is_by_analogy": true}], "energy_above_that_mixture_meV_per_atom": 5}, "structure": {"cell": {"a": 4.434, "c": 10.333}, "sites": [["La", "2g", 0, 0.5, 0.2446], ["Pt", "1a", 0, 0, 0], ["Pt", "1b", 0.5, 0.5, 0], ["Pt", "2g", 0, 0.5, 0.6395], ["Ga", "1c", 0.5, 0.5, 0.5], ["Ga", "2g", 0, 0.5, 0.8791], ["Sn", "1d", 0, 0, 0.5]], "relaxed_in": "r²SCAN", "before_relaxation": {"source": "a calculated one from the Alexandria database", "space_group": "P-4m2", "cell": {"a": 4.415, "c": 10.598}, "sites": [["La", "2g", 0, 0.5, 0.2453], ["Pt", "1a", 0, 0, 0], ["Pt", "1b", 0.5, 0.5, 0], ["Pt", "2g", 0, 0.5, 0.642], ["Ga", "1c", 0.5, 0.5, 0.5], ["Ga", "2g", 0, 0.5, 0.8772], ["Sn", "1d", 0, 0, 0.5]]}}, "notes_on_the_results": {"notes": ["No lower state came from starting with parallel or opposed spins."]}, "run_times": {"relaxation_and_ground_state": ["The learned potential PET-MAD, first guess at the structure, which DFT may not use (10 atoms): 14 s on 4 vCPUs (AMD EPYC).", "Our DFT code, r²SCAN single point, 9 runs (10 atoms): from 12 s (196 k-points, light settings) to 28 s (192 k-points, spin-polarised, light settings) on 4 vCPUs (AMD EPYC), summing to 3.1 min.", "Our DFT code, r²SCAN single point, 3 runs (20 atoms, spin-polarised, light settings): from 22 s (98 k-points) to 28 s (128 k-points) on 16 vCPUs (AMD EPYC), summing to 76 s.", "Our DFT code, r²SCAN relaxation (10 atoms, 196 k-points, 6 steps): 11 s on 16 vCPUs (AMD EPYC).", "Our DFT code, r²SCAN single point with band energies (10 atoms, 256 k-points, bands at 115 k-points): 15 s on 16 vCPUs (AMD EPYC).", "Our DFT code, r²SCAN single point with density of states (10 atoms, 147 k-points, 1,176-point k-mesh for the density of states): 15 s on 16 vCPUs (AMD EPYC).", "Our DFT code, r²SCAN+SOC single point with density of states (10 atoms, 147 k-points, 1,176-point k-mesh for the density of states): 43 s on 16 vCPUs (AMD EPYC).", "Together these used 56 vCPU-minutes."]}}